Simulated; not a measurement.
{"material": "amorphous SiO₂/largely crystalline HfO₂ with an oxide layer of Cs", "family": "dipole layers between amorphous silica and largely crystalline hafnia", "design": {"dopant": "Cs", "codopant": null, "share": 50}, "added_cations_1e14_per_cm2": {"Cs": 7.26}, "method": "Learned potentials made this structure. NEP89 quenched the two films, and PET-MAD relaxed them, and then, with every mass set to 25 u, melted the middle of the stack at 5000 K, held it at 3200 K for 4.5 ps, cooled it to 1400 K in 9 ps and then to 100 K, and relaxed it. r²SCAN at 500 eV (PAW, Γ point, dipole correction) then relaxed it for up to 12 steps, towards 0.12 eV/Å. Atoms tagged 0 stayed where the potentials put them, and those tagged 2 moved as one body. The undoped stacks' and crystalline oxides' values were calculated beforehand in the DFT code, with the same PAW files. A threshold shift is the vacuum step of a blank, which is the same stack with a layer of HfO₂, less this stack's.", "check_against_measurements": "This method missed its check: for six elements, differences between mean shifts were 0.32 V off, where 0.25 was allowed and predicting no change gives 0.44. That supports a large change's direction, and not its size. The other quantities are unchecked. No measured shift was compared for Cs.", "limits": "There is no silicon channel, gate metal or fixed charge, and the layer was put at the interface by hand. The potentials have no explicit long-range electrostatics. PET-MAD's energies favour large dipoles more than r²SCAN's do, so it probably exaggerates differences between layers. The slab's free faces can set its gap. The melt's height is fixed by an assumed volume for each oxide, which the added thickness mostly repeats.", "note": "This is one small glass. Its step scatters from glass to glass by 0.6 to 1.2 V, depending on the layer, so only the mean of many is a prediction. A state's shares are as the DFT code divides it among the atoms, and another division would give other shares.", "zero_of_the_shifts": "The blank only adds HfO₂ to HfO₂, which should shift nothing, yet its vacuum step lies 0.26 ± 0.05 V from that of the stack with no layer, for an unknown cause. So the zero of these shifts is unsure by about that much, and those from the blank were mostly more negative than the measured ones.", "threshold_shift_of_all_cells_V": {"mean": -2.41, "standard_error": 0.131, "cells": 118, "mean_from_the_stack_with_no_layer": -2.133}, "r2SCAN": {"vacuum_step_hafnia_less_silica_eV": -1.908, "slab_gap_eV": 3.176, "highest_filled_state_shares": {"O": 0.93, "Si": 0.05, "Hf": 0.0, "Cs": 0.02}, "lowest_empty_state_shares": {"O": 0.38, "Si": 0.0, "Hf": 0.62, "Cs": 0.0}, "threshold_shift_V": -0.019, "largest_force_left_eV_per_angstrom": 0.114, "dopants": {"Cs": {"effective_coordination_number": 5.16, "oxygen_bond_angstrom": 3.058, "share_of_its_oxygens_on_Si": 0.57, "share_of_its_oxygens_on_Hf": 0.43}}, "Si_O_Si_bridges": 47, "oxygens_on_one_Si": 3, "O_O_bonds": 0}, "structure_from_the_learned_potentials": {"cell_angstrom": [10.5, 10.5, 30.0], "elements": "O O O O Si O O Si Si Si O O Si O O O O Si Si O O O O O Si Si O Si O O O O O Si Si Si O Si Si Si Si O O O O O O Si O O O O O O O O O O Si Si Si O O Si O O Si O O O Si O O O O O Hf O O Hf O O O O Hf O O O O O O O Hf O Hf O Hf O O Hf O O Hf Hf Hf Hf O Hf Hf O O Hf O O Hf O O O O O O Hf Hf O Hf O O O O O Hf Hf Hf O O Hf O Hf O O Hf O O O Cs O O Cs Cs Cs Cs O Cs Cs O Cs", "tags": "101101000001100010010001011001010111111110001101100101011110111010010001211112222122122111112211122211121112211212122121211121121212222212211222111111111111", "positions_angstrom": [[1.845, 6.19, 10.363], [8.428, 9.501, 7.152], [1.187, 2.504, 9.384], [1.61, 5.648, 13.325], [6.46, 1.243, 5.675], [8.302, 7.294, 11.725], [7.334, 5.438, 5.392], [0.918, 10.482, 6.19], [5.293, 10.36, 7.92], [8.407, 6.592, 5.851], [3.147, 2.494, 5.758], [9.487, 5.069, 12.697], [7.099, 8.024, 10.934], [2.041, 4.934, 5.729], [6.105, 4.55, 7.642], [6.341, 0.931, 7.268], [5.272, 10.397, 9.512], [0.314, 2.493, 8.002], [7.405, 8.448, 7.847], [1.78, 1.233, 11.8], [0.814, 1.424, 6.912], [8.409, 8.034, 5.02], [5.873, 8.886, 7.459], [4.613, 5.342, 9.68], [0.693, 5.272, 6.596], [5.456, 10.434, 11.111], [5.681, 1.416, 11.696], [3.574, 0.929, 5.804], [9.287, 2.164, 8.395], [5.312, 2.807, 9.495], [3.861, 0.274, 7.279], [4.027, 9.99, 11.696], [2.281, 0.068, 5.292], [0.585, 9.416, 8.982], [1.931, 6.635, 11.997], [0.476, 4.442, 13.201], [5.927, 6.962, 11.122], [0.612, 6.443, 9.344], [9.068, 1.297, 9.731], [9.538, 6.24, 11.556], [2.976, 9.032, 10.915], [7.872, 6.982, 7.343], [10.147, 10.115, 5.241], [5.003, 0.852, 5.006], [6.642, 9.428, 11.647], [0.048, 7.956, 9.325], [0.218, 3.897, 7.261], [6.431, 2.498, 10.667], [2.318, 8.267, 12.184], [9.927, 5.966, 5.825], [1.153, 6.205, 7.824], [3.837, 7.946, 10.041], [7.592, 0.254, 5.015], [1.91, 9.695, 9.886], [3.555, 4.084, 7.769], [7.501, 1.372, 10.042], [3.622, 6.152, 12.026], [6.927, 3.723, 11.48], [0.924, 2.286, 11.025], [6.264, 4.364, 6.01], [4.421, 6.557, 10.677], [9.859, 10.384, 9.47], [9.808, 5.678, 10.03], [4.898, 4.13, 8.683], [9.8, 1.89, 11.054], [6.743, 2.852, 5.561], [3.355, 4.049, 6.144], [1.004, 3.713, 11.82], [0.94, 9.397, 7.394], [4.732, 4.597, 5.455], [8.635, 9.6, 5.543], [7.527, 8.418, 9.447], [4.515, 9.535, 23.179], [8.469, 9.488, 19.429], [8.596, 0.559, 21.42], [3.157, 4.554, 21.351], [7.814, 2.402, 20.333], [7.284, 0.789, 24.939], [1.986, 9.533, 22.973], [0.744, 2.535, 24.561], [7.284, 7.791, 24.95], [2.649, 2.563, 19.514], [7.284, 4.284, 24.945], [4.841, 4.289, 24.987], [4.407, 1.234, 19.571], [4.84, 7.783, 24.99], [4.519, 2.537, 23.174], [8.531, 7.87, 21.419], [3.376, 0.704, 21.38], [9.812, 2.395, 20.017], [8.019, 4.298, 21.145], [0.833, 8.039, 20.575], [5.989, 2.536, 24.568], [9.762, 9.535, 23.182], [4.411, 7.517, 19.402], [3.293, 7.703, 21.339], [4.023, 4.289, 19.463], [4.842, 0.788, 24.99], [7.235, 6.044, 22.99], [5.988, 9.535, 24.571], [0.84, 0.286, 20.545], [5.105, 7.463, 17.576], [5.999, 2.947, 17.132], [0.739, 6.036, 24.564], [1.097, 2.602, 20.805], [9.875, 9.428, 20.76], [7.594, 2.479, 18.391], [3.401, 7.786, 23.459], [5.983, 6.036, 24.571], [2.854, 6.155, 19.18], [5.491, 5.703, 19.814], [8.648, 7.787, 23.472], [3.69, 9.498, 19.326], [7.234, 9.537, 22.986], [1.766, 6.084, 20.919], [4.518, 6.038, 23.171], [10.096, 4.289, 24.992], [5.406, 2.973, 19.938], [2.037, 7.789, 24.937], [6.885, 4.782, 16.6], [9.764, 6.039, 23.178], [7.295, 6.137, 20.697], [7.05, 9.577, 20.901], [4.289, 4.035, 17.52], [3.404, 4.287, 23.456], [4.92, 1.213, 17.733], [6.172, 2.142, 15.429], [1.991, 2.538, 22.973], [5.995, 7.972, 20.58], [2.037, 4.283, 24.93], [2.412, 9.527, 20.868], [3.406, 0.786, 23.456], [8.652, 4.288, 23.471], [10.097, 0.787, 24.99], [9.766, 2.539, 23.178], [0.742, 9.533, 24.563], [8.094, 6.402, 18.949], [8.654, 0.787, 23.468], [2.037, 0.784, 24.927], [6.201, 0.706, 20.37], [6.931, 6.596, 17.319], [1.988, 6.042, 22.977], [10.095, 7.784, 24.994], [7.239, 2.542, 22.984], [4.943, 9.945, 15.469], [0.617, 4.545, 20.649], [0.364, 3.636, 14.541], [9.901, 4.178, 17.533], [2.755, 5.848, 16.018], [3.649, 2.875, 13.219], [10.383, 9.821, 12.791], [0.274, 7.151, 11.99], [8.493, 10.421, 16.824], [8.276, 2.347, 13.626], [7.66, 7.739, 16.03], [6.572, 5.621, 13.702]]}, "structure_after_r2SCAN": {"cell_angstrom": [10.5, 10.5, 30.0], "elements": "O O O O Si O O Si Si Si O O Si O O O O Si Si O O O O O Si Si O Si O O O O O Si Si Si O Si Si Si Si O O O O O O Si O O O O O O O O O O Si Si Si O O Si O O Si O O O Si O O O O O Hf O O Hf O O O O Hf O O O O O O O Hf O Hf O Hf O O Hf O O Hf Hf Hf Hf O Hf Hf O O Hf O O Hf O O O O O O Hf Hf O Hf O O O O O Hf Hf Hf O O Hf O Hf O O Hf O O O Cs O O Cs Cs Cs Cs O Cs Cs O Cs", "tags": "101101000001100010010001011001010111111110001101100101011110111010010001211112222122122111112211122211121112211212122121211121121212222212211222111111111111", "positions_angstrom": [[1.808, 6.167, 10.366], [8.428, 9.501, 7.152], [1.177, 2.478, 9.388], [1.545, 5.597, 13.293], [6.46, 1.243, 5.675], [8.268, 7.298, 11.724], [7.334, 5.438, 5.392], [0.918, 10.482, 6.19], [5.293, 10.36, 7.92], [8.407, 6.592, 5.851], [3.147, 2.494, 5.758], [9.421, 5.055, 12.656], [7.072, 8.029, 10.926], [2.041, 4.934, 5.729], [6.105, 4.55, 7.642], [6.341, 0.931, 7.268], [5.241, 10.38, 9.512], [0.314, 2.493, 8.002], [7.405, 8.448, 7.847], [1.741, 1.2, 11.803], [0.814, 1.424, 6.912], [8.409, 8.034, 5.02], [5.873, 8.886, 7.459], [4.602, 5.331, 9.689], [0.693, 5.272, 6.596], [5.425, 10.425, 11.108], [5.654, 1.412, 11.673], [3.574, 0.929, 5.804], [9.287, 2.164, 8.395], [5.307, 2.797, 9.479], [3.861, 0.274, 7.279], [4.01, 9.96, 11.714], [2.281, 0.068, 5.292], [0.578, 9.413, 8.979], [1.892, 6.607, 11.996], [0.39, 4.402, 13.146], [5.893, 6.974, 11.106], [0.589, 6.438, 9.336], [9.054, 1.284, 9.717], [9.494, 6.237, 11.534], [2.944, 9.016, 10.929], [7.872, 6.982, 7.343], [10.147, 10.115, 5.241], [5.003, 0.852, 5.006], [6.626, 9.434, 11.644], [0.038, 7.954, 9.32], [0.218, 3.897, 7.261], [6.429, 2.472, 10.638], [2.284, 8.244, 12.197], [9.927, 5.966, 5.825], [1.153, 6.205, 7.824], [3.786, 7.929, 10.042], [7.592, 0.254, 5.015], [1.892, 9.692, 9.9], [3.555, 4.084, 7.769], [7.483, 1.336, 10.015], [3.59, 6.138, 12.028], [6.959, 3.681, 11.456], [0.892, 2.253, 11.02], [6.264, 4.364, 6.01], [4.385, 6.548, 10.678], [9.85, 10.376, 9.458], [9.771, 5.686, 10.008], [4.898, 4.13, 8.683], [9.767, 1.865, 11.058], [6.743, 2.852, 5.561], [3.355, 4.049, 6.144], [0.963, 3.686, 11.791], [0.94, 9.397, 7.394], [4.732, 4.597, 5.455], [8.635, 9.6, 5.543], [7.526, 8.423, 9.447], [3.735, 9.051, 23.142], [7.742, 9.004, 19.369], [7.833, 0.062, 21.384], [2.389, 4.036, 21.316], [7.089, 1.916, 20.329], [6.504, 0.305, 24.902], [1.206, 9.049, 22.936], [-0.036, 2.051, 24.525], [6.503, 7.307, 24.914], [1.923, 2.075, 19.423], [6.503, 3.8, 24.908], [4.06, 3.805, 24.951], [3.667, 0.726, 19.479], [4.06, 7.299, 24.953], [3.739, 2.053, 23.137], [7.781, 7.392, 21.382], [2.592, 0.255, 21.337], [9.092, 1.916, 20.057], [7.27, 3.811, 21.144], [0.098, 7.55, 20.525], [5.209, 2.052, 24.531], [8.982, 9.051, 23.145], [3.691, 7.031, 19.384], [2.544, 7.226, 21.308], [3.304, 3.785, 19.409], [4.062, 0.304, 24.953], [6.455, 5.56, 22.953], [5.207, 9.051, 24.534], [0.096, -0.204, 20.489], [4.42, 7.018, 17.581], [5.367, 2.476, 17.088], [-0.042, 5.552, 24.527], [0.417, 2.12, 20.765], [9.134, 8.936, 20.709], [6.9, 2.032, 18.394], [2.621, 7.302, 23.422], [5.203, 5.552, 24.534], [2.14, 5.665, 19.158], [4.762, 5.214, 19.797], [7.868, 7.303, 23.436], [2.957, 9.025, 19.301], [6.453, 9.053, 22.949], [1.028, 5.599, 20.872], [3.738, 5.554, 23.134], [9.316, 3.805, 24.956], [4.661, 2.468, 19.928], [1.257, 7.305, 24.9], [6.216, 4.332, 16.536], [8.984, 5.555, 23.141], [6.547, 5.651, 20.678], [6.313, 9.089, 20.844], [3.64, 3.583, 17.484], [2.624, 3.803, 23.419], [4.191, 0.776, 17.645], [5.75, 1.619, 15.446], [1.21, 2.054, 22.936], [5.254, 7.48, 20.577], [1.257, 3.799, 24.893], [1.671, 9.054, 20.831], [2.626, 0.302, 23.42], [7.872, 3.804, 23.434], [9.317, 0.303, 24.954], [8.986, 2.055, 23.142], [-0.038, 9.049, 24.526], [7.381, 5.875, 18.946], [7.874, 0.303, 23.431], [1.257, 0.3, 24.89], [5.449, 0.188, 20.278], [6.227, 6.122, 17.313], [1.208, 5.558, 22.94], [9.315, 7.3, 24.958], [6.459, 2.058, 22.947], [4.299, 9.555, 15.26], [-0.098, 4.061, 20.542], [0.229, 3.603, 14.488], [9.214, 3.765, 17.62], [2.037, 5.491, 16.098], [3.593, 2.825, 13.257], [10.315, 9.821, 12.748], [0.234, 7.138, 11.988], [7.82, 9.964, 16.722], [8.06, 2.302, 13.7], [7.019, 7.266, 16.068], [6.454, 5.59, 13.646]]}, "run_times": ["melt and quench of 2 cells with the learned potential PET-MAD, 64 runs (156 atoms): 2,062 to 5,764 s each on 4 vCPUs (AMD EPYC, Intel Xeon).", "r²SCAN relaxation, 125 runs (156 atoms): 145 to 1,074 s each on 16 vCPUs (AMD EPYC, Intel Xeon).", "HSE06 single point, 4 runs (156 atoms): 440 to 993 s each on 16 vCPUs (AMD EPYC, Intel Xeon)."]}